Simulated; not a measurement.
{"formula": "NdB3O6", "space_group": "C2/c", "property": "point defect", "of": {"defect": "C on O's site", "site": ["O", "8f", 0.1022, 0.3123, 0.9926]}, "method": {"name": "HSE06 supercell at one k-point, with the atoms held where r²SCAN left them after a search in PBEsol, and corrected for its size", "program": "VASP 6.6.1, with our DFT code for the band gap and the permittivities, and pydefect 0.10.1 for the correction"}, "notes": ["The remaining notes are on the crystal's structure and ground state.", "A real form can lie above another if it is made at high pressure or temperature. DFT can also misrank two forms, as r²SCAN puts rutile above anatase, and hcp Co above bcc.", "Nd is calculated as trivalent, with its 4f electrons held in the core, so their moment and levels are left out. Its PAW file is pslibrary's, regenerated with an added f projector that was set by agreement with VASP.", "The gap in r²SCAN is usually too narrow, but the 4f levels that are left out, above all Pr's and Tb's, can really lie inside a wide gap, and make the real one narrower still."], "caution": "Some of these results are doubtful; see the notes after them.", "structure": {"cell": {"a": 9.8, "b": 8.102, "c": 6.37, "beta": 126.56}, "sites": [["Nd", "4e", 0, 0.1984, 0.25], ["B", "4e", 0, 0.7791, 0.25], ["B", "8f", 0.2254, 0.433, 0.0839], ["O", "8f", 0.1022, 0.3123, 0.9926], ["O", "8f", 0.1056, 0.1118, 0.712], ["O", "8f", 0.2006, 0.4121, 0.5009]], "relaxed_in": "r²SCAN", "starting_structure": "a measured one from the Crystallography Open Database"}, "values": {"host_band_gap_eV": 7.38, "stable_charges": [4, 2, 0, -1, -2], "further_charges_may_be_stable": true, "transition_levels": [{"charges": "+4/+2", "above_valence_band_eV": 1.55, "below_conduction_band_eV": 5.83}, {"charges": "+2/0", "above_valence_band_eV": 2.93, "below_conduction_band_eV": 4.45}, {"charges": "0/-1", "above_valence_band_eV": 3.39, "below_conduction_band_eV": 3.99}, {"charges": "-1/-2", "above_valence_band_eV": 3.99, "below_conduction_band_eV": 3.39}]}, "ground_state": {"method": "r²SCAN", "program": "our DFT code", "energy_above_hull_meV_per_atom": 11, "magnetic_order_without_4f_moments": "none"}, "notes_on_the_results": {"notes": ["Charges from +4 to −2 were calculated, in a supercell of 80 atoms whose images lie 9.8 Å apart. There, at one mean-value k-point, away from Γ, VASP relaxed 27 defect structures with PBEsol, and then, with r²SCAN, the best at each charge that the defect held. A relaxation stops, often at its first step in the second functional, once it is predicted to gain under 4 meV more in the first or 8 meV in the second, and that gain is counted. One that runs out of steps may have up to 50 meV left. The size correction (after Kumagai and Oba) uses a static permittivity of 7.7 to 8.6 by axis. Of three sites it is on the one that is lowest at a charge of −2, by 1.02 and 1.26 eV in PBEsol. Its other charges were started only there, and on another site its levels may differ.", "VASP then ran HSE06 on seven of the defect's structures and on the perfect cell, with the atoms held. Those are the states that were stable in r²SCAN or might become so, and the hybrid hasn't tested any other charge. The valence-band top is the perfect cell's highest level, moved by r²SCAN's step from its k-point to the true top, and the gap of 7.4 eV is HSE06's by our DFT code. The 4f electrons of Nd are held in the core, so any band edge, level or trapping that they would bring is left out.", "As the Fermi level rises through the gap, the defect's charge goes from +4 to +2, then 0, then −1, then −2. (+4/+2) lies 1.55 eV above the valence-band top and 5.83 eV below the conduction-band bottom. It takes more than one electron at once (negative U), and there the charge +3 lies 0.43 eV higher. (+2/0) lies 2.93 eV above the valence-band top and 4.45 eV below the conduction-band bottom. It takes more than one electron at once, but there the charge +1 lies 0.05 eV higher, so near that a negative U isn't shown. (0/−1) lies 3.39 eV above the valence-band top and 3.99 eV below the conduction-band bottom. (−1/−2) lies 3.99 eV above the valence-band top and 3.39 eV below the conduction-band bottom.", "Counting from the valence-band top, the study from r²SCAN's energies, in the same gap, has (+4/+2) at 1.43 eV; (+2/+1) at 2.82 eV; (+1/0) at 3.07 eV; (0/−1) at 3.13 eV; (−1/−2) at 4.09 eV.", "At a charge of −2, it has 3 B at 1.46 to 1.63 Å, where O had 2 B at 1.38 to 1.45 Å, and lies 0.5 Å off the site, and one O atom has moved 0.9 Å off its site. At a charge of −1, with one unpaired electron and 60% of the atoms' spin on one C, it has 3 B at 1.51 to 1.63 Å, where O had 2 B at 1.38 to 1.45 Å, and lies 0.6 Å off the site, and one O atom has moved 0.9 Å off its site. At a charge of 0, it has 3 B at 1.56 to 1.70 Å and 1 O at 1.58 Å, where O had 2 B at 1.38 to 1.45 Å, and lies 0.9 Å off the site, and one O atom has moved 0.9 Å towards the defect's site. At a charge of +2, it has 1 O at 1.26 Å and 2 B at 1.56 to 1.62 Å, where O had 2 B at 1.38 to 1.45 Å, and lies 0.7 Å off the site, and one B atom has moved 1.0 Å off its site. At a charge of +4, it has 2 O at 1.30 Å and 1 B at 1.56 Å, where O had 2 B at 1.38 to 1.45 Å (of which 1 B is now 1.95 Å away), and lies 1.0 Å off the site, and one O atom has moved 2.4 Å towards the defect's site.", "At a charge of +3, HSE06 leaves a force of 0.9 eV/Å, net of any in the perfect cell, on an atom of a localised state that misses being stable by 0.43 eV, so that state might gain up to some tenths of an eV by relaxing.", "No charge more positive than +4 was calculated, though it may reach one, so a level may be missing. Only the nearest neighbours are listed, so longer bonds may be left out.", "HSE06 often makes so wide a gap too narrow, by a few tenths of an eV or, in the widest, by over 2 eV, so levels may lie further from one edge or both than is given, and one just inside the true gap may be missed.", "The remaining notes are on the crystal's structure and ground state.", "The crystal lies 11 meV per atom above another structure of this formula, one from the Materials Project in space group Pnma."], "on_the_method": {"known_error": "Only two deep acceptors' levels were checked, which were 0.06 and 0.13 eV deeper than measured."}}, "run_times": {"this_property": ["Our DFT code, r²SCAN single point (20 atoms, 48 k-points): 6 s on 4 vCPUs (AMD EPYC).", "Our DFT code, HSE06 single point with band energies (20 atoms, 3×3×3 k-mesh, bands at 5 k-points): 58 s on 16 vCPUs (AMD EPYC).", "Our DFT code, r²SCAN single point with band energies (20 atoms, 100 k-points, bands at 4 k-points): 16 s on 4 vCPUs (AMD EPYC).", "Our DFT code, r²SCAN DFPT Γ-point phonons, permittivity and Born charges with their ground state (20 atoms, 48 k-points): 4.6 min on 16 vCPUs (AMD EPYC).", "pydefect, finite-size charge corrections, 39 runs: 1 to 3 s each on 4 vCPUs, summing to 75 s.", "Its runs, timed or not, include those on the perfect crystal, and the semilocal search for the defect's structures."]}}